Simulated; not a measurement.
{"formula": "TiNb3Mo", "space_group": "Cm", "property": "plasma frequency and Fermi velocity", "method": {"name": "r²SCAN", "program": "The DFT code and BoltzTraP2 26.3.1", "known_error": "In our tests on 28 metals, its plasma frequencies missed the measured ones by 13% in the median and were mostly too high, most of all in the magnets Fe and FeSn, at 1.7 and 2.6 times the measured."}, "notes": ["BoltzTraP2 interpolated the bands from 5151 irreducible k-points. The sums over the Fermi surface are at 300 K, without spin–orbit coupling. The plasma frequency is Drude's, unscreened. All electrons are taken to have one mean free path λ, which isn't calculated. Correlations that make electrons heavier are left out."], "structure": {"cell": {"a": 13.571, "b": 4.523, "c": 2.842, "beta": 98.77}, "sites": [["Ti", "2a", 0, 0, 0], ["Nb", "2a", 0.1929, 0, 0.7438], ["Nb", "2a", 0.4012, 0, 0.5413], ["Nb", "2a", 0.7962, 0, 0.1803], ["Mo", "2a", 0.5965, 0, 0.3801]], "relaxed_in": "r²SCAN", "starting_structure": "a calculated one from the Alexandria database"}, "values": {"plasma_frequency_eV": 5.07, "rms_fermi_velocity_1e5_m_per_s": 3.9, "resistivity_times_mean_free_path_1e-16_ohm_m2": 8.29, "lowest_plasma_frequency_eV": 4.64, "highest_plasma_frequency_eV": 5.34, "resistivity_times_mean_free_path_along_best_axis_1e-16_ohm_m2": 7.57, "resistivity_times_mean_free_path_along_worst_axis_1e-16_ohm_m2": 9.57}, "ground_state": {"method": "r²SCAN", "program": "dft", "energy_above_hull_meV_per_atom": 27, "magnetic_order": "none"}, "notes_on_the_results": {"notes": ["The plasma frequency is 5.34 eV at 29° from the normal to the ab plane, 5.19 at 17° from [10−1] and 4.64 along b, with a root mean square of 5.07. On their own k-mesh, these sums have 1.11 states per eV and atom at the Fermi level.", "The resistivity times λ is 7.57 × 10⁻¹⁶ Ω m² at 33° from the normal to the ab plane, 7.97 at 22° from [10−1] and 9.57 along b, with a harmonic mean of 8.29."]}, "run_times": {"this_property": ["r²SCAN single point with band energies, 4 runs (5 atoms, 528 k-points): from 22 s (bands at 237 k-points) to 28 s (bands at 320 k-points) on 4 vCPUs (AMD EPYC), summing to 98 s.", "r²SCAN single point with band energies, 5 runs (5 atoms, 528 k-points): from 13 s (bands at 651 k-points) to 20 s (bands at 1,717 k-points) on 16 vCPUs (AMD EPYC), summing to 88 s.", "BoltzTraP2, band interpolation and Boltzmann transport, 3 runs (5 atoms, 6 bands): from 9 s (237 irreducible k-points) to 17 s (1,859 irreducible k-points) on 4 vCPUs (AMD EPYC), summing to 39 s.", "BoltzTraP2, band interpolation and Boltzmann transport (5 atoms, 6 bands, 5,151 irreducible k-points): 66 s on 32 vCPUs (AMD EPYC).", "Together these used 68 vCPU-minutes."]}}